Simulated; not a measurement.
{"formula": "AgMnIn2Se4", "space_group": "Fmm2", "property": "magnetic ground state among collinear orders", "method": {"name": "r²SCAN+rVV10", "program": "dft", "known_error": "On metals of V to Ni other than oxides and halides in our tests, it told rightly whether a magnet has a net moment or is an antiferromagnet in 82 of 96, made strong magnets' net moments 14% too large on average, and gave moments to 13 of 22 that have no magnetic order. Its competing phases and elements may have used one too. Put on one zero, their energies agreed within 0.13 meV per atom in nine of ten, but about one magnetic run in fifty ended in another state."}, "notes": ["The moments are spins alone, and a site's is that within a sphere whose radius is about 0.4 of its atom's shortest bond.", "Moments that are too large can reverse the polarisation's sign, as they do in iron.", "In our tests, without rVV10, r²SCAN made most magnetic metals' net moments too large, a few by over half. A weak moment can be several times too large, and even a large one may not be real.", "Without a U, r²SCAN+rVV10 can turn an insulating sulfide or selenide with moments into a metal, as r²SCAN did GaV₄S₈ in our tests, though most such metals had no gap in HSE06 either."], "caution": "Some of these results are doubtful; see the notes after them.", "structure": {"cell": {"a": 8.374, "b": 9.424, "c": 11.088}, "sites": [["Ag", "4a", 0, 0, 0], ["Mn", "4a", 0, 0, 0.4922], ["In", "8b", 0.25, 0.25, 0.2484], ["Se", "8c", 0, 0.24, 0.5984], ["Se", "8d", 0.2434, 0, 0.358]], "relaxed_in": "r²SCAN+rVV10", "starting_structure": "a calculated one from the Alexandria database"}, "values": {"magnetic_order": "ferromagnetic", "kind_of_order_is_decided_in_this_method": false, "net_moment_μB_per_formula_unit": 4.81, "magnetisation_T": 0.26, "site_moments_μB": {"Mn": 4.26}, "spin_polarisation_at_fermi_level_percent": -7, "list_of_orders_from_another_structure_or_filling": [{"order": "parallel spins", "energy_meV_per_magnetic_atom": 0}, {"order": "spins opposed in none of the Mn–Mn pairs at 6.30 Å and all at 6.95 Å", "energy_meV_per_magnetic_atom": 6.8}, {"order": "spins opposed in all of the Mn–Mn pairs at 6.30 Å and all at 6.95 Å", "energy_meV_per_magnetic_atom": 7.9}, {"order": "spins opposed in all of the Mn–Mn pairs at 6.30 Å and none at 6.95 Å", "energy_meV_per_magnetic_atom": 8.9}]}, "ground_state": {"method": "r²SCAN+rVV10", "program": "dft", "energy_above_hull_meV_per_atom": 113}, "notes_on_the_results": {"notes": ["By their coarse meshes of k-points, the list's energies can be several meV off.", "The runs in the list of orders had another structure, spin state or filling of the orbitals than the ground state, so their energies don't measure the coupling of its spins.", "The polarisation is averaged over about 0.1 eV, and is negative since it favours the minority spin.", "The crystal's relaxation began in space group I-42m with 8 atoms in the primitive cell, and didn't keep that symmetry.", "The magnetic order is undecided, since the lowest states are too close to rank with confidence. One of them has opposed spins and no net moment, and the values are for another.", "This is the lowest state found from 14 collinear starts. The list's distances and energies, per Mn, are from rougher runs with fewer k-points, on one structure close to the final one. With the two compared states relaxed and with the full k-points, the best other state lies 1.7 meV per Mn higher.", "The starting structure's symmetry leaves electrons in a partly filled degenerate level, so strains that split it were tried too, and led to this state.", "Parallel spins gain 49 meV per Mn on leaving the crystal's symmetry, under which the electrons share a degenerate level's orbitals equally. That comes from filling some of those orbitals rather than others, together with the distortion, and mostly from the filling if the atoms hardly move."]}}